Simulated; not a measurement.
{"material": "amorphous SiO₂/largely crystalline HfO₂ with an oxide layer of 75% Y and 25% Li", "family": "dipole layers between amorphous silica and largely crystalline hafnia", "design": {"dopant": "Li", "codopant": "Y", "share": 75}, "added_cations_1e14_per_cm2": {"Li": 1.81, "Y": 5.44}, "method": "Learned potentials made this structure. NEP89 quenched the two films, and PET-MAD relaxed them, and then, with every mass set to 25 u, melted the middle of the stack at 5000 K, held it at 3200 K for 4.5 ps, cooled it to 1400 K in 9 ps and then to 100 K, and relaxed it. r²SCAN at 500 eV (PAW, Γ point, dipole correction) then relaxed it for up to 12 steps, towards 0.12 eV/Å. Atoms tagged 0 stayed where the potentials put them, and those tagged 2 moved as one body. The undoped stacks' and crystalline oxides' values were calculated beforehand in the DFT code, with the same PAW files. A threshold shift is the vacuum step of a blank, which is the same stack with a layer of HfO₂, less this stack's.", "check_against_measurements": "This method missed its check: for six elements, differences between mean shifts were 0.32 V off, where 0.25 was allowed and predicting no change gives 0.44. That supports a large change's direction, and not its size. The other quantities are unchecked. No measured shift was compared for Li. Measured with Y alone, in other stacks: −0.14 V for 0.1 nm of its oxide, and −0.22 V for 0.7 nm (Zheng et al., IEEE Transactions on Electron Devices, 2022).", "limits": "There is no silicon channel, gate metal or fixed charge, and the layer was put at the interface by hand. The potentials have no explicit long-range electrostatics. PET-MAD's energies favour large dipoles more than r²SCAN's do, so it probably exaggerates differences between layers. The slab's free faces can set its gap. The melt's height is fixed by an assumed volume for each oxide, which the added thickness mostly repeats.", "note": "This is one small glass. Its step scatters from glass to glass by 0.6 to 1.2 V, depending on the layer, so only the mean of many is a prediction. A state's shares are as the DFT code divides it among the atoms, and another division would give other shares.", "zero_of_the_shifts": "The blank only adds HfO₂ to HfO₂, which should shift nothing, yet its vacuum step lies 0.26 ± 0.05 V from that of the stack with no layer, for an unknown cause. So the zero of these shifts is unsure by about that much, and those from the blank were mostly more negative than the measured ones.", "threshold_shift_of_all_cells_V": {"mean": -0.529, "standard_error": 0.073, "cells": 128, "mean_from_the_stack_with_no_layer": -0.265}, "r2SCAN": {"vacuum_step_hafnia_less_silica_eV": -1.355, "slab_gap_eV": 4.263, "highest_filled_state_shares": {"Si": 0.01, "O": 0.95, "Hf": 0.03, "Y": 0.01, "Li": 0.0}, "lowest_empty_state_shares": {"Si": 0.0, "O": 0.39, "Hf": 0.6, "Y": 0.0, "Li": 0.0}, "threshold_shift_V": -0.041, "largest_force_left_eV_per_angstrom": 0.101, "dopants": {"Li": {"effective_coordination_number": 2.89, "oxygen_bond_angstrom": 1.909, "share_of_its_oxygens_on_Si": 1.0, "share_of_its_oxygens_on_Hf": 0.33}, "Y": {"effective_coordination_number": 5.73, "oxygen_bond_angstrom": 2.291, "share_of_its_oxygens_on_Si": 0.45, "share_of_its_oxygens_on_Hf": 0.65}}, "Si_O_Si_bridges": 39, "oxygens_on_one_Si": 18, "O_O_bonds": 0}, "structure_from_the_learned_potentials": {"cell_angstrom": [10.5, 10.5, 29.0], "elements": "Si O O Si O O O O O O O O O O Si O O O O Si O Si O Si O O O Si O O Si O Si Si O O O O O Si O O Si Si Si Si Si O O O O O O Si Si O O O Si Si Si Si O O O O O O Si Si O O O O Hf O O Hf Hf O O Hf O O O O O Hf Hf O O Hf Hf O O Hf O O O O O Hf O O O Hf Hf Hf O O Hf O O O Hf O O O O O O O O Hf O Hf Hf Hf Hf O O O O O O O O Hf Hf Hf Hf O O O O Y O O O Y Y Y Li O Li O O O Y O Y O", "tags": "100111110011010010000000101011011001100100010100000110010011110011111001221221222221111112221121211121212221121212221122112211212111221212221111111111111111111111", "positions_angstrom": [[5.131, 4.635, 9.841], [6.033, 1.217, 6.494], [3.886, 8.082, 8.81], [2.898, 3.3, 11.076], [3.823, 3.12, 12.348], [9.226, 7.117, 13.841], [10.479, 0.012, 9.872], [6.212, 5.271, 13.331], [4.447, 2.524, 8.221], [1.002, 2.716, 5.458], [1.043, 2.909, 19.898], [6.1, 3.384, 10.026], [8.086, 0.843, 8.18], [0.057, 5.312, 9.889], [3.244, 1.565, 8.751], [6.092, 9.52, 8.026], [1.418, 3.779, 11.485], [9.304, 9.105, 8.229], [6.905, 5.936, 6.223], [1.547, 9.244, 6.061], [5.449, 5.414, 8.473], [9.769, 4.477, 8.69], [0.288, 3.91, 7.59], [2.596, 6.413, 6.184], [6.576, 10.333, 12.733], [10.462, 9.365, 5.782], [8.046, 10.293, 10.573], [6.982, 0.121, 7.197], [5.94, 7.808, 12.42], [3.545, 4.424, 10.061], [2.14, 1.703, 6.072], [7.841, 1.995, 12.092], [5.298, 6.33, 12.43], [4.805, 9.402, 8.998], [7.857, 9.764, 6.128], [2.766, 3.151, 16.033], [0.844, 6.25, 12.31], [8.753, 5.523, 8.0], [1.642, 5.239, 5.586], [1.333, 2.856, 15.331], [5.622, 3.816, 6.322], [9.032, 7.354, 6.165], [8.516, 5.862, 6.436], [7.996, 0.432, 12.109], [4.952, 2.414, 6.67], [0.7, 9.38, 10.843], [9.152, 8.893, 6.594], [4.192, 6.049, 6.165], [2.104, 0.169, 5.52], [2.278, 7.878, 5.479], [9.487, 4.816, 5.575], [2.796, 1.913, 10.229], [9.504, 4.561, 12.346], [5.515, 5.344, 6.837], [2.284, 7.912, 8.562], [5.175, 9.527, 10.576], [2.138, 6.531, 7.739], [2.01, 1.713, 7.708], [8.993, 10.339, 9.252], [10.484, 7.512, 12.896], [0.313, 4.952, 11.464], [6.442, 5.288, 14.98], [3.814, 0.082, 8.588], [1.738, 9.137, 7.665], [8.848, 3.455, 9.528], [9.163, 10.494, 13.136], [5.674, 5.703, 10.976], [4.247, 9.677, 13.23], [5.416, 9.316, 12.164], [0.465, 4.179, 6.0], [3.65, 2.209, 5.723], [1.394, 10.202, 12.03], [7.489, 10.015, 23.476], [2.241, 3.004, 23.493], [7.653, 8.076, 19.441], [2.241, 10.008, 23.481], [4.684, 6.501, 23.542], [10.412, 6.656, 18.171], [6.113, 3.004, 22.002], [9.928, 3.008, 23.539], [7.488, 3.011, 23.47], [0.868, 10.009, 22.01], [9.93, 6.511, 23.533], [1.235, 6.489, 19.896], [10.411, 3.026, 16.148], [6.655, 8.08, 17.717], [4.178, 0.435, 16.346], [5.188, 0.451, 14.664], [5.251, 6.535, 17.35], [2.241, 6.511, 23.492], [4.684, 2.998, 23.537], [0.87, 3.01, 22.018], [2.336, 4.68, 19.369], [10.109, 9.82, 15.825], [10.253, 4.758, 21.724], [5.378, 9.912, 17.611], [2.277, 8.256, 21.53], [6.352, 3.018, 19.98], [3.629, 5.959, 18.567], [1.261, 4.151, 14.325], [7.525, 8.258, 21.525], [0.151, 9.98, 17.77], [10.252, 8.26, 21.718], [3.445, 2.976, 18.881], [2.28, 4.761, 21.537], [8.783, 8.259, 23.107], [3.533, 1.251, 23.115], [7.498, 1.438, 19.316], [9.193, 8.589, 18.233], [7.527, 4.766, 21.521], [2.524, 1.197, 19.42], [4.684, 10.001, 23.54], [1.305, 1.223, 17.78], [9.93, 10.009, 23.533], [8.78, 1.259, 23.104], [7.524, 1.259, 21.518], [3.892, 10.295, 19.116], [8.633, 3.318, 18.867], [10.252, 1.262, 21.72], [4.997, 1.252, 21.718], [9.546, 6.452, 16.418], [6.256, 6.578, 19.875], [5.002, 4.755, 21.727], [3.533, 8.251, 23.115], [5.204, 2.388, 14.791], [10.407, 2.766, 18.15], [8.78, 4.758, 23.107], [0.468, 10.314, 13.889], [6.114, 10.004, 22.007], [9.29, 0.918, 18.472], [1.195, 8.201, 17.749], [0.773, 4.734, 18.061], [2.277, 1.263, 21.53], [5.0, 8.252, 21.724], [7.694, 4.348, 15.183], [7.49, 6.51, 23.486], [6.513, 9.894, 15.741], [0.871, 6.509, 22.015], [6.119, 6.505, 22.012], [3.536, 4.752, 23.12], [7.323, 4.758, 19.415], [6.722, 9.973, 19.683], [3.822, 6.292, 13.019], [6.136, 4.748, 17.864], [8.781, 6.276, 19.334], [4.791, 2.897, 16.951], [6.573, 6.798, 15.57], [6.228, 1.354, 17.834], [1.185, 10.044, 19.802], [3.521, 4.238, 14.083], [8.292, 8.268, 15.778], [7.605, 3.93, 11.509], [7.396, 2.539, 8.972], [1.6, 8.279, 9.996], [2.889, 8.055, 13.262], [4.935, 5.022, 15.694], [1.347, 1.434, 14.558], [1.045, 8.341, 13.833], [2.765, 8.214, 19.23], [4.169, 8.24, 17.439], [9.691, 5.002, 14.714], [10.086, 8.401, 11.574]]}, "structure_after_r2SCAN": {"cell_angstrom": [10.5, 10.5, 29.0], "elements": "Si O O Si O O O O O O O O O O Si O O O O Si O Si O Si O O O Si O O Si O Si Si O O O O O Si O O Si Si Si Si Si O O O O O O Si Si O O O Si Si Si Si O O O O O O Si Si O O O O Hf O O Hf Hf O O Hf O O O O O Hf Hf O O Hf Hf O O Hf O O O O O Hf O O O Hf Hf Hf O O Hf O O O Hf O O O O O O O O Hf O Hf Hf Hf Hf O O O O O O O O Hf Hf Hf Hf O O O O Y O O O Y Y Y Li O Li O O O Y O Y O", "tags": "100111110011010010000000101011011001100100010100000110010011110011111001221221222221111112221121211121212221121212221122112211212111221212221111111111111111111111", "positions_angstrom": [[5.211, 4.607, 9.837], [6.033, 1.217, 6.494], [3.886, 8.082, 8.81], [2.993, 3.27, 11.072], [3.967, 3.081, 12.305], [9.522, 7.054, 13.801], [10.539, 0.038, 9.809], [6.488, 5.235, 13.263], [4.447, 2.524, 8.221], [1.002, 2.716, 5.458], [1.675, 2.711, 19.77], [6.192, 3.366, 10.012], [8.086, 0.843, 8.18], [0.099, 5.324, 9.844], [3.244, 1.565, 8.751], [6.092, 9.52, 8.026], [1.498, 3.735, 11.416], [9.304, 9.105, 8.229], [6.905, 5.936, 6.223], [1.547, 9.244, 6.061], [5.449, 5.414, 8.473], [9.769, 4.477, 8.69], [0.288, 3.91, 7.59], [2.596, 6.413, 6.184], [6.738, 10.287, 12.69], [10.462, 9.365, 5.782], [8.153, 10.256, 10.578], [6.982, 0.121, 7.197], [6.176, 7.778, 12.338], [3.628, 4.401, 10.069], [2.14, 1.703, 6.072], [7.994, 1.963, 12.058], [5.526, 6.307, 12.42], [4.805, 9.402, 8.998], [7.857, 9.764, 6.128], [3.22, 3.002, 15.94], [1.036, 6.224, 12.208], [8.753, 5.523, 8.0], [1.642, 5.239, 5.586], [1.785, 2.736, 15.229], [5.622, 3.816, 6.322], [9.032, 7.354, 6.165], [8.516, 5.862, 6.436], [8.166, 0.405, 12.106], [4.952, 2.414, 6.67], [0.769, 9.419, 10.786], [9.152, 8.893, 6.594], [4.192, 6.049, 6.165], [2.104, 0.169, 5.52], [2.278, 7.878, 5.479], [9.487, 4.816, 5.575], [2.845, 1.885, 10.241], [9.664, 4.545, 12.3], [5.515, 5.344, 6.837], [2.284, 7.912, 8.562], [5.226, 9.508, 10.57], [2.138, 6.531, 7.739], [2.01, 1.713, 7.708], [9.037, 10.354, 9.227], [10.721, 7.5, 12.814], [0.442, 4.938, 11.386], [6.872, 5.163, 14.887], [3.814, 0.082, 8.588], [1.738, 9.137, 7.665], [8.898, 3.429, 9.529], [9.337, 10.495, 13.143], [5.774, 5.672, 10.959], [4.457, 9.559, 13.265], [5.575, 9.266, 12.125], [0.465, 4.179, 6.0], [3.65, 2.209, 5.723], [1.514, 10.268, 11.916], [8.151, 9.809, 23.339], [2.903, 2.798, 23.356], [8.297, 7.881, 19.321], [2.904, 9.802, 23.344], [5.347, 6.295, 23.405], [11.026, 6.47, 18.02], [6.776, 2.798, 21.864], [10.591, 2.802, 23.402], [8.151, 2.805, 23.332], [1.531, 9.803, 21.872], [10.592, 6.305, 23.396], [1.852, 6.301, 19.759], [10.874, 2.874, 16.063], [7.314, 7.95, 17.598], [4.69, 0.332, 16.393], [5.554, 0.292, 14.626], [5.899, 6.354, 17.361], [2.903, 6.305, 23.354], [5.347, 2.793, 23.4], [1.533, 2.804, 21.881], [2.938, 4.484, 19.239], [10.541, 9.695, 15.739], [10.916, 4.552, 21.587], [5.977, 9.75, 17.54], [2.939, 8.05, 21.392], [6.98, 2.82, 19.848], [4.245, 5.755, 18.479], [1.69, 4.052, 14.249], [8.188, 8.052, 21.387], [0.756, 9.79, 17.63], [10.914, 8.054, 21.581], [4.055, 2.777, 18.757], [2.942, 4.555, 21.399], [9.446, 8.053, 22.969], [4.195, 1.045, 22.977], [8.126, 1.242, 19.188], [9.865, 8.405, 18.208], [8.189, 4.56, 21.383], [3.142, 0.995, 19.282], [5.346, 9.795, 23.403], [1.911, 1.023, 17.644], [10.592, 9.803, 23.395], [9.442, 1.053, 22.966], [8.186, 1.053, 21.381], [4.511, 10.09, 19.06], [9.265, 3.102, 18.771], [10.915, 1.056, 21.582], [5.66, 1.046, 21.581], [10.079, 6.295, 16.311], [6.866, 6.379, 19.686], [5.665, 4.549, 21.59], [4.195, 8.045, 22.978], [5.631, 2.221, 14.686], [11.02, 2.561, 18.036], [9.443, 4.552, 22.969], [0.708, 10.308, 13.786], [6.777, 9.799, 21.87], [9.915, 0.721, 18.365], [1.816, 8.011, 17.564], [1.384, 4.545, 17.931], [2.939, 1.058, 21.393], [5.663, 8.046, 21.587], [8.114, 4.192, 14.948], [8.153, 6.304, 23.348], [6.944, 9.721, 15.619], [1.534, 6.303, 21.878], [6.782, 6.299, 21.875], [4.198, 4.546, 22.983], [7.968, 4.542, 19.274], [7.341, 9.78, 19.572], [4.1, 6.259, 13.124], [6.802, 4.526, 17.717], [9.402, 6.073, 19.195], [5.356, 2.714, 16.861], [7.073, 6.638, 15.515], [6.861, 1.176, 17.708], [1.814, 9.839, 19.665], [3.952, 4.145, 14.086], [8.765, 8.147, 15.692], [7.74, 3.896, 11.501], [7.441, 2.525, 8.958], [1.614, 8.262, 9.985], [3.17, 7.958, 13.399], [5.427, 4.863, 15.673], [1.755, 1.321, 14.444], [1.319, 8.334, 13.693], [3.356, 8.028, 19.104], [4.804, 8.052, 17.381], [10.112, 4.889, 14.597], [10.198, 8.433, 11.576]]}, "run_times": ["melt and quench of 2 cells with the learned potential PET-MAD, 64 runs (162 atoms): 1,920 to 5,790 s each on 4 vCPUs (AMD EPYC, Intel Xeon).", "r²SCAN relaxation, 128 runs (162 atoms): 92 to 1,271 s each on 16 vCPUs (AMD EPYC, Intel Xeon).", "HSE06 single point, 4 runs (162 atoms): 438 to 804 s each on 16 vCPUs (AMD EPYC, Intel Xeon)."]}